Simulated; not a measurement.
{"formula": "NiRu3Sb12", "space_group": "R-3", "property": "Mössbauer parameters", "of": {"nucleus": "99Ru"}, "method": {"name": "r²SCAN+rVV10", "program": "dft", "known_error": "In our tests its isomer shifts missed 11 measured ones by 0.06 mm/s on average, of a range of 1.9."}, "notes": ["The parameters are for atoms at rest. Velocities are for the γ ray of 89.4 keV. The coupling is eQVzz, for the excited level's tabulated quadrupole moment Q of +231 mb (Stone, IAEA, INDC(NDS)-0833, 2021).", "The isomer shift is against Ru metal, from the density at the nucleus by a straight line that is fitted to the measured shifts of 11 sites. Four of those are complex ions, which we calculated in salts of our own choice. We haven't compared this nucleus's calculated couplings with measured ones.", "Spin–orbit coupling is left out, which can move the gradients at and beside Sb. In our tests it moved some heavy elements' by next to nothing, and Bi's in Bi₂Se₃ by over half."], "structure": {"cell": {"a": 13.046, "c": 8.026}, "sites": [["Ni", "3a", 0, 0, 0], ["Ru", "9e", 0.5, 0, 0], ["Sb", "18f", 0.0093, 0.1728, 0.8316], ["Sb", "18f", 0.0552, 0.6055, 0.289]], "relaxed_in": "r²SCAN+rVV10", "starting_structure": "a calculated one, made by putting other elements into a structure from the Materials Project or the Crystallography Open Database and relaxing it with the learned potential PET-OMat"}, "values": {"sites": {"Ru": {"isomer_shift_mm_per_s": -0.45, "quadrupole_coupling_mm_per_s": 0.26, "Vzz_1e21_V_per_m2": 3.32, "asymmetry": 0.1, "Vzz_axis": "at 62° to its shortest bond (to Sb)"}}}, "ground_state": {"method": "r²SCAN+rVV10", "program": "dft", "energy_above_hull_meV_per_atom": 37, "magnetic_order": "none"}, "notes_on_the_results": {"notes": ["By Löwdin's projections, Ru's d orbitals hold 7.66 electrons, and dxy + dx²−y² − (dxz + dyz)/2 − dz² is −0.04, with z along the axis of Vzz. These counts move charge from anions to cations, so they compare only between sites with like neighbours, and to about 0.03 electron. A positive imbalance makes Vzz more positive, but uneven p orbitals, which aren't counted, often outweigh it."]}, "run_times": {"this_property": ["r²SCAN+rVV10 single point with electric field gradients, 2 runs (16 atoms): 15 s (224 k-points) and 39 s (8×8×8 k-mesh) on 16 vCPUs.", "r²SCAN+rVV10 single point (16 atoms, 224 k-points): 26 s on 16 vCPUs (AMD EPYC).", "Together these used 21 vCPU-minutes."]}}